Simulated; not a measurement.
{"material": "amorphous Ge₂₄Sb₁₉Se₄₄S₁₃", "nominal_atomic_percent": {"Ge": 24.0, "S": 13.0, "Sb": 19.0, "Se": 44.0}, "how_its_cells_were_made": "A learned potential (a NEP) cooled 6 melts of about 100 atoms (starting temperature 1200 K) at 0.7 K/ps, under 0.3 GPa, and another, PET-MAD, annealed them. VASP, in r²SCAN+rVV10 without spin, then relaxed each glass's atoms and volume at 0 K. The melts were cooled under a load, which was chosen to bring six trial glasses near their measured densities. So fast a quench leaves more disorder than a real glass has, and the composition may really crystallise or unmix.", "cell": "Number 5 of 6. One cell's values scatter about the glass's.", "atoms_in_the_cell": {"Ge": 23, "S": 13, "Sb": 18, "Se": 43}, "structure": {"method": "A learned potential's quench, last relaxed in r²SCAN+rVV10 by our DFT code.", "cubic_cell_side_angstrom": 14.047, "positions_angstrom": {"Ge": [[0.34, 4.48, 11.48], [8.45, 13.47, 7.83], [13.72, 6.94, 10.68], [5.82, 13.1, 11.35], [13.19, 2.79, 9.16], [13.12, 10.39, 10.53], [2.42, 13.84, 10.06], [1.5, 13.21, 1.45], [9.95, 1.79, 0.48], [8.61, 10.71, 1.63], [4.61, 2.13, 8.22], [2.73, 6.88, 3.46], [8.25, 5.29, 6.7], [13.41, 11.88, 4.05], [6.54, 2.91, 0.6], [12.75, 4.38, 0.78], [10.33, 10.44, 12.9], [1.68, 10.49, 7.54], [7.32, 11.82, 4.84], [3.21, 11.08, 12.99], [7.54, 8.37, 12.66], [10.11, 11.01, 5.69], [3.4, 0.42, 13.53]], "S": [[9.67, 1.54, 2.65], [11.74, 11.7, 11.71], [9.41, 1.04, 6.62], [2.57, 0.79, 7.77], [7.55, 4.54, 1.73], [12.77, 6.59, 0.47], [1.03, 2.61, 10.27], [4.88, 12.56, 13.58], [4.74, 3.66, 13.59], [3.33, 9.75, 0.79], [9.34, 12.73, 4.44], [13.42, 3.18, 6.96], [5.97, 1.56, 2.28]], "Sb": [[1.09, 8.7, 1.09], [13.36, 0.92, 1.6], [12.23, 13.34, 7.72], [12.82, 6.17, 4.0], [7.76, 2.84, 3.53], [12.15, 5.31, 6.77], [13.92, 8.32, 7.21], [9.45, 2.51, 8.61], [3.83, 9.53, 10.81], [10.31, 7.08, 0.91], [7.3, 8.85, 7.58], [3.69, 10.4, 3.88], [4.95, 6.12, 13.92], [10.08, 11.45, 8.34], [3.45, 0.08, 5.53], [5.13, 7.36, 6.33], [3.58, 3.39, 3.83], [4.98, 5.07, 10.25]], "Se": [[1.24, 8.72, 3.78], [8.26, 9.56, 5.05], [9.73, 8.5, 11.68], [10.31, 6.75, 3.49], [1.24, 6.78, 8.8], [12.06, 10.02, 4.78], [4.86, 8.0, 3.4], [6.88, 5.75, 4.9], [12.07, 4.48, 10.35], [5.89, 11.91, 3.03], [0.43, 3.32, 13.64], [8.62, 11.91, 13.46], [7.96, 1.69, 13.16], [3.31, 6.43, 11.92], [1.77, 1.58, 4.21], [4.26, 1.16, 11.22], [3.43, 4.26, 8.38], [11.88, 0.84, 9.75], [12.45, 14.01, 3.9], [11.1, 9.67, 1.0], [12.92, 3.77, 3.07], [9.24, 7.16, 7.77], [4.13, 10.07, 6.4], [2.16, 6.09, 1.34], [1.15, 12.07, 5.65], [12.08, 8.84, 9.0], [7.17, 3.85, 8.25], [6.4, 12.66, 6.87], [8.06, 0.57, 9.84], [10.06, 3.99, 5.87], [7.16, 6.08, 12.34], [4.18, 11.96, 9.66], [2.36, 5.33, 5.19], [1.43, 12.8, 12.96], [6.37, 10.04, 11.42], [0.67, 9.27, 11.8], [13.97, 11.31, 1.8], [0.06, 12.02, 9.07], [5.11, 2.22, 5.65], [5.4, 7.39, 9.11], [10.62, 3.97, 13.85], [11.54, 0.11, 13.97], [7.38, 8.63, 0.95]]}}, "density": {"method": "The volume that VASP's r²SCAN+rVV10 gave after the learned potential's quench.", "known_error": "It was about 4% under the measured density in 32 chalcogenide glasses and films.", "g_per_cm3": 4.6}, "thermal_conductivity": {"method": "Calculated by the harmonic theory of Allen and Feldman, in r²SCAN+rVV10 without spin, by our plane-wave PAW DFT code. That relaxed the cell's atoms again at its volume, to 0.003 eV/Å, and found its force constants by perturbation theory, at 300 eV and Γ. They were interpolated to 4×4×4 wavevectors, with the long-ranged forces of the Born charges. A mode's diffusivity sums its couplings to the others by the heat flux, and we gave that sum's delta function a Gaussian's standard deviation of 0.43 meV, which is four spacings of the lower half of the modes. The modes have Bose–Einstein statistics, and the structure is frozen at every temperature. Anharmonicity, the long free paths of sound waves, any electrons' heat and a film's interfaces are left out.", "known_error": "It usually reads low, and it failed its check on changes. For about 35 chalcogenide glasses and films at room temperature, it gave a median of about 0.75 of the measured value, and 0.6 to 1.15 for eight in ten. Most bulk selenides read about 0.7, as did Ge₂Sb₂Te₅, the best-measured film, while one laboratory's films and two Te-rich glasses mostly read high. It followed the changes among bulk Ge–Ga–Se glasses, but among like tellurides it did worse than assuming none. Other temperatures are unchecked, and many such glasses soften or crystallise below 600 K.", "at_300_k_w_per_m_k": 0.167, "along_x_y_and_z_at_300_k_w_per_m_k": [0.162, 0.179, 0.161], "by_temperature_w_per_m_k": {"100 K": 0.149, "150 K": 0.16, "200 K": 0.164, "250 K": 0.166, "300 K": 0.167, "400 K": 0.169, "500 K": 0.169, "600 K": 0.169}}, "dielectric_response": {"method": "Perturbation theory in r²SCAN+rVV10 by our DFT code, on one shifted k-point, with the ions' part from the harmonic modes at Γ. One soft mode can dominate that part in a cell.", "known_error": "These weren't checked against measurements, and defect levels in a quenched cell's gap can inflate them. In 99 chalcogenide cells the electronic constant was a median 6% above that of a method in VASP, and the static one 9%.", "electronic_dielectric_constant": 9.57, "static_dielectric_constant": 19.6, "mean_born_charges_e": {"Ge": 2.44, "S": -1.85, "Sb": 2.75, "Se": -1.89}}, "run_times": ["r²SCAN+rVV10 relaxation, perturbation theory with a field and Allen–Feldman sums in our DFT code (97 atoms): 839 s on 16 vCPUs (AMD EPYC)."]}